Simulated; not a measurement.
{"formula": "Cs2CmNb2O7", "space_group": "Cmcm", "property": "relaxed structure and formation energy", "method": {"name": "r²SCAN", "program": "dft", "known_error": "On compounds of Pa to Cm in our tests, with or without rVV10, it missed over 50 measured formation enthalpies by 0.07 to 0.08 eV per atom and 147 volumes by 2.2% on average."}, "notes": ["DFT took every step of the relaxation. No distortion of lower symmetry was looked for, except any that an order of spins or orbitals brings, so the crystal may be unstable against one.", "The values with spin–orbit coupling rest on a further run, with no atom moved and the spins started along c. All the others leave it out. With Pa to Cm we haven't tested the coupling's effect on the formation energy against measurement, and it can differ much between functionals and between programs.", "The hull is built from a list of measured and predicted phases of these elements, in the same method. Most of those were relaxed by a learned potential and then loosely by DFT, which in a few left the potential's cell as it was.", "In our tests the cohesive energies of 22 transition metals missed by 0.4 eV per atom on average, and a compound carries its elements' errors in proportion.", "In our tests the cohesive energies of Th to Cm missed by up to 1 eV per atom.", "The density takes Cm's mass number as 247.", "The states at the Fermi level are averaged over about 0.1 eV.", "A label such as O1 counts that element's sites, in the structure's order.", "The formation energy is relative to bcc Cs, antiferromagnetic distorted double hcp Cm, bcc Nb and O₂ molecules.", "Our list of phases has no other structure of this formula, so none was compared.", "Nearly all the compounds of Cm from which the hull is built are copies of like elements' compounds, so a missing competing phase is likelier than usual.", "Curium has no stable isotope, so this crystal is radioactive.", "Without a U, r²SCAN can turn an insulating oxide or halide with moments into a metal.", "r²SCAN can choose the wrong magnetic order in a metal."], "structure": {"cell": {"a": 24.015, "b": 5.696, "c": 5.673}, "sites": [["Cs", "8g", 0.1907, 0.2232, 0.25], ["Cm", "4c", 0, 0.2495, 0.25], ["Nb", "8g", 0.086, 0.751, 0.25], ["O", "4c", 0, 0.8308, 0.25], ["O", "8e", 0.0861, 0, 0], ["O", "8e", 0.4378, 0, 0], ["O", "8g", 0.162, 0.7051, 0.25]], "relaxed_in": "r²SCAN", "before_relaxation": {"source": "a guess, made by putting other elements into another crystal's structure, with its cell estimated from like compounds, by learned potentials and a fit to DFT's volumes", "space_group": "Cmcm", "cell": {"a": 23.742, "b": 5.767, "c": 5.756}, "sites": [["Cs", "8g", 0.1924, 0.2237, 0.25], ["Cm", "4c", 0, 0.2518, 0.25], ["Nb", "8g", 0.0876, 0.7524, 0.25], ["O", "4c", 0, 0.8339, 0.25], ["O", "8e", 0.0881, 0, 0], ["O", "8e", 0.4371, 0, 0], ["O", "8g", 0.1655, 0.7051, 0.25]]}}, "values": {"formation_energy_eV_per_atom": -2.813, "energy_above_hull_meV_per_atom": 29, "cohesive_energy_eV_per_atom": 5.97, "band_gap_eV": 0.0, "states_at_fermi_level_per_eV_per_atom": 0.08, "unenhanced_sommerfeld_coefficient_mJ_per_K2_per_mol_of_atoms": 0.18, "density_g_per_cm3": 6.94, "volume_Å3_per_atom": 16.17, "magnetic_order": "antiferromagnetic", "kind_of_order_is_decided_in_this_method": true, "net_moment_μB_per_formula_unit": 0.0, "formation_energy_with_spin_orbit_eV_per_atom": -2.804, "band_gap_with_spin_orbit_eV": 0.0, "states_at_fermi_level_with_spin_orbit_per_eV_per_atom": 0.08, "dimensions_of_bonding": 3, "is_polar": false, "nearest_neighbours_Å": {"Nb–O": 1.84, "Cm–O": 2.39, "Cs–O": 2.83}, "neighbours": {"Cs": "7 O (6 at 2.83 to 3.15 and 1 at 3.54 Å) [2 more O at 3.74 Å]", "Cm": "11 O (5 at 2.39 to 2.51 and 6 at 2.87 to 2.88 Å) [1 more O at 3.31 Å]", "Nb": "6 O at 1.84 to 2.11 Å [NbO₆ octahedron, uneven bonds, angles 81 to 100°]", "O1": "2 Nb at 2.11 Å (155° apart) and 3 Cm (1 at 2.39 and 2 at 2.87 Å)", "O2": "2 Nb at 2.01 Å (180° apart), 2 Cm at 2.88 Å and 2 Cs at 3.15 Å", "O3": "2 Nb at 2.09 Å (148° apart) and 2 Cm at 2.51 Å", "O4": "1 Nb at 1.84 Å and 5 Cs (4 at 2.83 to 3.03 and 1 at 3.54 Å)"}, "shortest_distances_of_other_pairs_Å": {"Cm–Nb": 3.51, "Cs–Nb": 3.68, "Cs–Cs": 3.81}, "lowest_mixture_of_other_formulas": [{"formula": "CmNbO4", "space_group": "C2/c", "share_of_atoms": 0.5, "formation_energy_eV_per_atom": -3.325, "structure_is_by_analogy": true}, {"formula": "Cs3NbO4", "space_group": "Pnma", "share_of_atoms": 0.444, "formation_energy_eV_per_atom": -2.375, "structure_is_from": "Alexandria"}, {"formula": "NbO", "space_group": "Pm-3m", "share_of_atoms": 0.056, "formation_energy_eV_per_atom": -2.218, "structure_is_from": "the Materials Project"}], "energy_above_that_mixture_meV_per_atom": 29}, "notes_on_the_results": {"notes": ["Through its 11 O, Cm shares faces with 2 Cm and 6 Nb, edges with 2 Cm and 2 Nb, and corners with 2 Cm. Through its 6 O, Nb shares faces with 3 Cm, an edge with 1 Cm, and corners with 5 Nb (Nb–O–Nb 148 to 180°). That count leaves out Cs.", "The strongest bonds, judged by their lengths, form a three-dimensional network, which would be layers without the Cs–O bonds of 3.54 Å or more.", "The relaxed crystal is itself among the listed phases, one built by analogy with a form of Cs₂LaNb₂O₇.", "Its Fermi level lies about 1.2 eV above a gap of about 2.4 eV, with 4 electrons between them for every 48 atoms."]}, "run_times": {"relaxation_and_ground_state": ["r²SCAN single point (24 atoms, 32 k-points, spin-polarised): 2.2 min on 4 vCPUs (Intel Xeon).", "r²SCAN single point, 18 runs (spin-polarised): from 22 s (24 atoms, 48 k-points, light settings) to 5.3 min (48 atoms, 120 k-points) on 16 vCPUs (Intel Xeon), summing to 19 min.", "r²SCAN relaxation (24 atoms, 100 k-points, spin-polarised, 10 steps): 4.8 min on 16 vCPUs (Intel Xeon).", "r²SCAN single point with band energies (48 atoms, 120 k-points, bands at 188 k-points, spin-polarised): 17 min on 16 vCPUs (Intel Xeon).", "r²SCAN single point with density of states (48 atoms, 30 k-points, 240-point k-mesh for the density of states, spin-polarised): 6.8 min on 16 vCPUs (Intel Xeon).", "r²SCAN+SOC single point with density of states (48 atoms, 30 k-points, 240-point k-mesh for the density of states): 2.2 h on 16 vCPUs (Intel Xeon).", "Together these used 47 vCPU-hours."]}}